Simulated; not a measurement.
{"formula": "ScIn2F5", "space_group": "C2/c", "property": "elastic stiffness", "method": {"name": "r²SCAN, from the stresses under small strains with the atoms relaxed, at 0 K", "program": "dft", "known_error": "In our tests of r²SCAN on semiconductors and insulators without moments, the bulk modulus was typically 6% from the measured one (167 crystals), and the shear modulus 4%, mostly too high (57)."}, "notes": ["The remaining notes are on the crystal's structure and ground state.", "The gap of a halide in r²SCAN is typically 25 to 35% too narrow, by our tests."], "caution": "Some of these results are doubtful; see the notes after them.", "values": {"bulk_modulus_GPa": null, "shear_modulus_GPa": null, "young_modulus_GPa": null, "poisson_ratio": null, "elastically_stable": null, "elastic_constants_GPa": null, "density_g_per_cm3": 4.21}, "structure": {"cell": {"a": 14.3, "b": 5.981, "c": 8.263, "beta": 124.32}, "sites": [["Sc", "4a", 0, 0, 0], ["In", "8f", 0.1914, 0.4986, 0.3573], ["F", "4e", 0, 0.0135, 0.25], ["F", "8f", 0.0907, 0.2813, 0.0781], ["F", "8f", 0.1464, 0.1755, 0.6461]], "relaxed_in": "r²SCAN", "starting_structure": "a calculated one from the Alexandria database"}, "ground_state": {"method": "r²SCAN", "program": "dft", "energy_above_hull_meV_per_atom": 55, "magnetic_order": "none"}, "notes_on_the_results": {"notes": ["A strain of about 1% moves atoms by up to 0.15 Å, too far for the stresses to be taken as linear in it, so there are no reliable elastic constants. The crystal is very soft along that motion, or unstable. Atoms of the site F3, counting that element's sites in the structure's order, move furthest, one of them roughly along [1−21], under the strain ε₅ = +1.5%, ε₆ = −1.5% (x along a and y in the plane of a and b).", "A linear fit to the stresses all the same gives, in GPa, C₁₁ = 44.8, C₁₂ = 17.4, C₁₃ = 27.0, C₂₂ = 25.4, C₂₃ = 15.7, C₃₃ = 62.6, C₄₄ = 21.6, C₅₅ = 21.4, C₆₆ = −1.9, C₁₅ = −14.6, C₂₅ = −0.5, C₃₅ = −18.2, C₄₆ = −3.6 (atoms relaxed under strains of about 1%, x along a and y in the plane of a and b). By those the crystal would be mechanically unstable, but such a fit can't show that it is. These numbers may be far off, and don't count as results."]}, "run_times": {"this_property": ["r²SCAN relaxation in a fixed cell for the elastic constants, 8 runs (16 atoms, 72 k-points): from 11 s to 38 s (both of those: 6 steps) on 16 vCPUs, summing to 3.4 min."]}}